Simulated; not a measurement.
{"formula": "YTa2Pd9", "space_group": "P4/mmm", "property": "magnetic ground state among collinear orders", "method": {"name": "r²SCAN", "program": "dft", "known_error": "On metals with no moment on V to Ni or in an f shell in our tests, it told rightly whether a magnet has a net moment or is an antiferromagnet in 4 of 7, gave moments to 7 of 18 that have no magnetic order, and made weak magnets' moments several times too large. Its competing phases and elements may have used any of our builds. Put on one zero, their energies agreed within 0.13 meV per atom in nine of ten, but about one magnetic run in fifty ended in another state."}, "notes": ["The moments are spins alone, and a site's is that within a sphere whose radius is about 0.4 of its atom's shortest bond.", "The polarisation is averaged over about 0.1 eV.", "The values leave out spin–orbit coupling."], "caution": "Some of these results are doubtful; see the notes after them.", "structure": {"cell": {"a": 3.979, "c": 12.014}, "sites": [["Y", "1a", 0, 0, 0], ["Ta", "2g", 0, 0, 0.3334], ["Pd", "1c", 0.5, 0.5, 0], ["Pd", "2e", 0, 0.5, 0.5], ["Pd", "2h", 0.5, 0.5, 0.3409], ["Pd", "4i", 0, 0.5, 0.1798]], "relaxed_in": "r²SCAN", "starting_structure": "a calculated one from the Alexandria database"}, "values": {"magnetic_order": "ferromagnetic", "kind_of_order_is_decided_in_this_method": false, "net_moment_μB_per_formula_unit": 0.79, "magnetisation_T": 0.048, "site_moments_μB": {"Ta": 0.2}, "spin_polarisation_at_fermi_level_percent": 43, "list_of_orders": [{"order": "parallel spins", "energy_meV_per_magnetic_atom": 0}, {"order": "no moments", "energy_meV_per_magnetic_atom": 2.1}]}, "ground_state": {"method": "r²SCAN", "program": "dft", "energy_above_hull_meV_per_atom": 77}, "notes_on_the_results": {"notes": ["By their coarse meshes of k-points, the list's energies can be several meV off.", "The magnetic order is undecided, since the lowest states are too close to rank with confidence. One of them has no moments, and the values are for another. DFT often gives a metal weak moments that the real one lacks, so this one's may not be real.", "No state is clearly lower than this one, of those found from 13 collinear starts. The list's distances and energies, per Ta, are from rougher runs with fewer k-points, on the structure relaxed from parallel spins. With the full k-points, and relaxed only where that promised a gain, the best other state lies 2.9 meV per Ta higher. One rougher run, whose opposed spins are slight within the atomic spheres, ended 1.9 meV per Ta above parallel spins, and isn't counted among the other states.", "Its states at the Fermi level have no value with spin–orbit coupling, since the ground state and the further runs with it and without it don't all have the same net moment, which may or may not be the coupling's doing."]}}